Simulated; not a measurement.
{"what": "The least recoil energy that knocks CuCl off a surface, as in sputtering and in the ion step of plasma atomic layer etching", "surface": "bare Cu(111), then modified (added Cl: 6 in the cell, or 9.1 per nm²)", "kick": "It's given to the group CuCl, led by its Cu, with ligands that it shared with its neighbours, along the outward normal. All its atoms get the same velocity, whereas a real collision usually hits one. Of a recoil of the Cu alone, only 64% would be the motion of the group as a whole, so its threshold could be quite different.", "series": "Other records change the material, its ending, the modifier, its coverage, the kicked atoms or the angle.", "method": "Born–Oppenheimer molecular dynamics in plane-wave PAW DFT, with r²SCAN in VASP, a cutoff of 400 eV and no dipole correction. It has a shifted 2×2 mesh, Gaussian smearing of 0.2 eV, whose free energy it follows, and the PAW files Cl and Cu.", "search": "The kicked atoms are given one common velocity, and the rest start still, at 0 K. Velocity Verlet moves them on VASP's forces, with no thermostat and a time step that keeps each move under about 0.1 Å. As bonds stretch, the electrons are solved again from spin-polarised starts, and a lower state is taken. A trial near the threshold then goes back to about where that state became the lower. The energy that it still gains is added to the outward motion of the kicked atoms and their ligands. A trial ends once the leading atom has turned back, or has come clear, with whatever it carries, by 2.5 Å more than the covalent radii's sum and at least 4 Å, or by 0.8 Å less once it's over the whole slab and pulled by under 0.2 eV/Å. One that does neither in 1.6 ps or 700 steps, or that nears the slab's next image, counts as not leaving. One that is clear counts as leaving if it has energy to spare. That is its kinetic energy along the normal, less the binding that remains and the numerical drift of the total energy, of which a hot molecule, or one with atoms that weren't kicked, is charged only its rise's share. The binding comes from the slab and the fragment calculated apart, each neutral and as it stands. Kicks are tried until one that takes it off and one that doesn't lie within 6%. That assumes that a stronger kick never does less, which can fail where the atom runs into others or can take them with it. Where that seemed likely, a weaker kick was tried too.", "limits": "This is one site and one direction, and counts only the first flight. What leaves is taken to be neutral, and the electrons stay in their lowest state that was found. Their total spin is free to change, which a real flight may be too quick for, and would then cost more. There are no vibrations, which would spread the threshold, and no spin–orbit coupling, which would lower it for a heavy open-shell atom. It isn't the ion energy at which sputtering begins, since an ion passes on only part of its energy, and that has to be turned outwards.", "check_against_measurements": "Three thresholds in r²SCAN were checked against electron-beam damage. A threshold's largest part is the energy to free an atom, which was checked by 24 elements' cohesive energies, without zero-point or spin–orbit terms. In r²SCAN those are a mean of 0.36 eV (6%) off, and the differences between elements 0.51 eV (25%), of which 94% have the right sign. The three thresholds meet the marks that were set beforehand, but those differences miss theirs, of 20%, so a comparison between elemental solids is rough. Cu's own cohesive energy is 3.86 eV, 10.7% over the measured one (Kittel, 2005). Its bonds to other elements weren't checked.", "slab": "Cu₆₀Cl₆, over 66 Å². The slab was cut from the bulk crystal, with 5 atomic layers. The lowest 2 are held at the bulk's places. The modified layer is the lowest, in r²SCAN+rVV10 in our DFT code, of those that learned potentials proposed after 12,209 trial structures. A plasma leaves a layer that is less ordered, and often thicker. Its lattice is r²SCAN+rVV10's, from our DFT code. Its free atoms were relaxed in r²SCAN in VASP, to a largest force of 0.03 eV/Å.", "threshold_in_r²SCAN": {"eV": 5.16, "between_eV": [5.032, 5.297], "found": "as the middle of those two kicks, to within 2.6%", "the_Cu_leaves_just_above_it_as": "CuCl", "ratio_to_the_frozen_removal_energy": 1.23}, "the_kicked_atoms": {"about": "In r²SCAN, before the kick. Bonds are judged by distance, up to 1.25 times the covalent radii's sum, but none is counted between a compound's cations, and only one for an H on a non-metal. Bader's charges scatter by about 0.1 e between like atoms.", "kicked_mass_Da": 99.0, "depth_of_the_Cu_under_the_highest_atom_Å": 1.6, "bonds_to_the_rest_Å": {"Cu–Cu": [2.52, 2.52, 2.52, 2.57, 2.59, 2.6, 2.7, 2.7, 2.71], "Cu–Cl": [2.5, 2.51], "Cl–Cu": [2.21, 2.43]}, "bonds_within_the_group_Å": {"Cu–Cl": [2.49]}, "in_the_way": "Going straight, a kicked Cu would pass 1.92 Å from Cl 60. They're 2.50 Å apart at rest, and their covalent radii sum to 2.34. So it probably has to squeeze past, and the threshold may not be a measure of its bonds alone.", "Bader_charges_e": {"the_kicked_Cu": 0.36, "the_whole_group": -0.12, "mean_of_the_atoms_that_hold_it": {"Cl": -0.48, "Cu": 0.16}}}, "frozen_removal_energy": {"about": "The energy to take the kicked atoms far away with every atom frozen, theirs and the slab's, as single points on the r²SCAN structure. The slab and the free atoms are each neutral, and each the lowest that a few starting spins led to. The other methods start from r²SCAN's electronic states, and only rVV10 has long-range dispersion. Nothing relaxes, so it's more than a desorption energy.", "eV": {"r²SCAN": 4.2, "r²SCAN+rVV10": 4.7, "PBEsol": 4.54, "RPBE": 2.36}, "the_methods": "agree that it costs energy", "spread_eV": 2.34, "spread_%_of_r²SCAN's": 55.7, "moments_in_r²SCAN_μB": {"free CuCl": 0, "the slab that is left": 0.0}}, "trials_in_r²SCAN": [{"kick_eV": 5.032, "outcome": "the Cu turned back", "after_fs": 349, "steps_calculated": 90, "highest_rise_of_the_group's_centre_Å": 4.65, "drift_of_the_total_energy_%_of_the_kick": 0.0}, {"kick_eV": 5.297, "outcome": "CuCl leaves", "after_fs": 324, "steps_calculated": 85, "highest_rise_of_the_group's_centre_Å": 5.43, "kinetic_energy_along_the_normal_eV": 0.29, "binding_that_remains_eV": 0.13, "spare_eV": 0.19, "drift_of_the_total_energy_%_of_the_kick": -0.8}, {"kick_eV": 5.576, "outcome": "CuCl leaves", "after_fs": 255, "steps_calculated": 71, "highest_rise_of_the_group's_centre_Å": 5.19, "kinetic_energy_along_the_normal_eV": 0.79, "binding_that_remains_eV": 0.14, "spare_eV": 0.72, "drift_of_the_total_energy_%_of_the_kick": -1.6}, {"kick_eV": 6.179, "outcome": "CuCl leaves", "after_fs": 215, "steps_calculated": 66, "highest_rise_of_the_group's_centre_Å": 5.17, "kinetic_energy_along_the_normal_eV": 1.59, "binding_that_remains_eV": 0.16, "spare_eV": 1.5, "drift_of_the_total_energy_%_of_the_kick": -1.1}], "the_slowest_flight_that_left": {"about": "In r²SCAN, after the kick of 5.297 eV. The rise, the kinetic energy and the pull are along the normal, for the centre of mass of the kicked atoms with any ligands that hung on them, less any that have broken away. Their moment is that within the PAW spheres, which hold only part of it.", "columns": ["fs", "rise_Å", "kinetic_energy_eV", "the_cell's_potential_energy_eV", "pull_back_eV_per_Å", "moment_μB"], "rows": [[16.43, 0.52, 4.68, 0.57, 2.0, 0.0], [33.85, 1.01, 3.7, 1.12, 1.64, 0.0], [54.49, 1.54, 3.16, 1.14, 0.53, 0.0], [76.49, 2.07, 2.85, 1.83, 0.62, 0.0], [97.16, 2.54, 2.46, 2.15, 1.1, 0.0], [120.81, 3.04, 1.97, 2.7, 1.09, 0.0], [150.13, 3.56, 1.4, 2.74, 0.91, 0.0], [181.39, 4.04, 0.99, 3.04, 0.94, 0.0], [221.58, 4.53, 0.59, 3.25, 0.69, 0.0], [270.7, 5.0, 0.4, 3.31, 0.33, 0.0]], "hardest_pull_eV_per_Å": 2.1, "at_a_rise_of_Å": 0.69, "as_CuCl_comes_clear": {"angle_from_the_normal_deg": 25, "kinetic_energy_of_its_sideways_motion_eV": 0.07, "kinetic_energy_of_its_rotation_and_vibration_eV": 0.41, "kinetic_energy_of_the_slab_eV": 1.02, "largest_move_of_an_atom_of_the_slab_Å": 2.47}}, "tests_of_the_method": {"The frozen removal energy in r²SCAN on a shifted 4×4 mesh": {"eV": 4.2, "difference_eV": 0.0, "difference_%": 0.0}}, "structure": {"about": "In Å, with atoms counted from 0.", "cell": [[8.721, 0.0, 0.0], [-4.36, 7.553, 0.0], [0.0, 0.0, 24.1]], "symbols": ["Cu", "Cu", "Cu", "Cu", "Cu", "Cu", "Cu", "Cu", "Cu", "Cu", "Cu", "Cu", "Cu", "Cu", "Cu", "Cu", "Cu", "Cu", "Cu", "Cu", "Cu", "Cu", "Cu", "Cu", "Cu", "Cu", "Cu", "Cu", "Cu", "Cu", "Cu", "Cu", "Cu", "Cu", "Cu", "Cu", "Cu", "Cu", "Cu", "Cu", "Cu", "Cu", "Cu", "Cu", "Cu", "Cu", "Cu", "Cu", "Cu", "Cu", "Cu", "Cu", "Cu", "Cu", "Cu", "Cu", "Cu", "Cu", "Cu", "Cu", "Cl", "Cl", "Cl", "Cl", "Cl", "Cl"], "positions": [[-1.454, 2.518, 2.0], [-1.454, 5.035, 2.0], [-3.634, 6.294, 2.0], [0.727, 1.259, 2.0], [0.727, 3.776, 2.0], [2.907, 0.0, 2.0], [2.907, 2.518, 2.0], [2.907, 5.035, 2.0], [0.727, 6.294, 2.0], [5.087, 1.259, 2.0], [5.087, 3.776, 2.0], [7.267, 0.0, 2.0], [-0.727, 1.259, 4.056], [-0.727, 3.776, 4.056], [-2.907, 5.035, 4.056], [1.454, 0.0, 4.056], [1.454, 2.518, 4.056], [-0.727, 6.294, 4.056], [3.634, 1.259, 4.056], [3.634, 3.776, 4.056], [1.454, 5.035, 4.056], [5.814, 0.0, 4.056], [5.814, 2.518, 4.056], [3.634, 6.294, 4.056], [-0.003, -0.002, 6.099], [-0.007, 2.528, 6.124], [-2.187, 3.772, 6.123], [-2.182, 6.291, 6.098], [2.178, 1.256, 6.098], [0.004, 5.037, 6.13], [4.372, -0.004, 6.123], [4.362, 2.508, 6.12], [2.172, 3.773, 6.127], [2.18, 6.286, 6.129], [6.541, 1.262, 6.124], [4.35, 5.018, 6.116], [-3.664, 6.246, 8.123], [0.713, 1.259, 8.128], [-1.474, 2.528, 8.227], [-1.458, 5.018, 8.162], [2.915, -0.017, 8.129], [0.705, 3.793, 8.248], [0.751, 6.278, 8.252], [5.11, 1.244, 8.231], [2.897, 2.501, 8.174], [2.867, 4.973, 8.243], [7.255, -0.018, 8.166], [5.055, 3.713, 8.225], [-2.924, 5.05, 10.147], [1.437, -0.031, 10.087], [-0.687, 1.217, 10.16], [-0.728, 3.768, 10.343], [-0.783, 6.283, 10.172], [1.454, 2.45, 10.169], [1.447, 5.026, 10.543], [5.812, -0.016, 10.344], [3.585, 1.193, 10.153], [3.62, 3.758, 10.341], [3.647, 6.294, 10.156], [5.809, 2.501, 10.475], [0.186, 6.474, 12.14], [-5.391, 5.369, 12.133], [7.05, 1.041, 12.117], [3.925, 2.15, 12.106], [-2.276, 4.309, 12.113], [0.805, 3.194, 12.137]], "held_atoms": [0, 1, 2, 3, 4, 5, 6, 7, 8, 9, 10, 11, 12, 13, 14, 15, 16, 17, 18, 19, 20, 21, 22, 23], "kicked_atoms": [54, 61], "direction_of_the_kick": [0, 0, 1], "moves_of_over_0.2_Å_by_the_end_of_the_trial_at_5.297_eV": {"Cu 37": [-0.1, 0.02, 0.23], "Cu 38": [-0.12, -0.05, 0.19], "Cu 44": [-0.12, -0.02, 0.18], "Cu 48": [-0.09, -0.11, 0.15], "Cu 49": [-0.18, -0.01, 0.2], "Cu 50": [-0.18, 0.03, 0.34], "Cu 53": [-0.13, -0.02, 0.28], "Cu 54": [0.87, -0.73, 5.49], "Cu 57": [-0.25, 0.06, 0.15], "Cu 58": [-0.25, -0.21, -0.04], "Cu 59": [-0.19, -0.03, -0.09], "Cl 60": [-0.09, 0.37, -0.16], "Cl 61": [-0.47, 0.14, 5.33], "Cl 62": [1.89, -1.59, -0.01], "Cl 63": [0.21, 0.37, 0.03], "Cl 64": [0.37, -0.14, 0.18], "Cl 65": [0.56, 1.02, -0.16]}}, "run_times": ["r²SCAN relaxation in VASP (66 atoms): 2,753 s on 32 vCPUs (AMD EPYC).", "single point in VASP (r²SCAN), 7 runs (64 to 66 atoms): 276 to 1,681 s each on 32 vCPUs (AMD EPYC, Intel Xeon).", "single points of a free atom or molecule in VASP, in several spin states (r²SCAN), 4 runs (2 atoms): 99 to 180 s each on 16 vCPUs (AMD EPYC, Intel Xeon).", "a leg of a r²SCAN trajectory in VASP, 13 runs (66 atoms): 2,360 to 5,126 s each on 32 vCPUs (AMD EPYC, Intel Xeon).", "single points in VASP (r²SCAN, r²SCAN+rVV10, PBEsol, RPBE), 2 runs (64 to 66 atoms): 514 to 629 s each on 32 vCPUs (AMD EPYC).", "single points of a free atom or molecule in VASP, in several spin states (r²SCAN, r²SCAN+rVV10, PBEsol, RPBE) (2 atoms): 235 s on 16 vCPUs (AMD EPYC).", "r²SCAN single point in VASP, with Bader's charges by critic2 (66 atoms): 382 s on 32 vCPUs (AMD EPYC)."]}